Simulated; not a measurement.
{"formula": "CaGaAlS4", "space_group": "Cmcm", "property": "refractive index and optical absorption", "method": {"name": "r²SCAN by independent particles, moved to HSE06's gap, without excitons, local fields, phonons or spin–orbit coupling", "program": "dft", "known_error": "In our tests on 54 crystals with direct gaps over 1.2 eV, it missed the refractive index measured below the gap by 3% on average, while Abbe numbers were about a quarter too high, and absorption near the edge was often only half the measured."}, "notes": ["The onsets share the error of HSE06's gap. In our tests on 150 semiconductors to which it gave 1 to 4 eV, HSE06 missed the measured gap by 0.3 eV on average, and was up to about 1 eV too narrow in ionic ones.", "Coordinates of k are in the reciprocal axes of the conventional cell.", "The remaining notes are on the crystal's structure and ground state.", "The gap in r²SCAN is typically 20 to 30% too narrow, by our tests."], "structure": {"cell": {"a": 7.548, "b": 11.313, "c": 7.469}, "sites": [["Ca", "4a", 0, 0, 0], ["Ga", "4c", 0, 0.3591, 0.25], ["Al", "4c", 0, 0.6378, 0.25], ["S", "8f", 0, 0.2481, 0.5028], ["S", "8g", 0.2218, 0.5009, 0.25]], "relaxed_in": "r²SCAN", "starting_structure": "a calculated one from the Alexandria database"}, "values": {"refractive_index_at_long_wavelengths": 2.14, "electronic_permittivity": 4.6, "refractive_index_at_589_nm": 2.22, "refractive_index_at_589_nm_by_polarisation": {"along a": 2.17, "along b": 2.25, "along c": 2.24}, "birefringence_at_long_wavelengths": 0.075, "birefringence_at_589_nm": 0.08, "abbe_number": 22, "onset_of_direct_absorption_at_1_per_μm_eV": 3.63, "onset_above_band_gap_eV": 0.83, "onset_of_direct_absorption_at_10_per_μm_eV": 4.69, "direct_absorption_at_589_nm_per_μm": 0, "efficiency_of_an_ideal_solar_cell_0.5_μm_thick_by_direct_absorption_percent": 1.1}, "ground_state": {"method": "r²SCAN", "program": "dft", "energy_above_hull_meV_per_atom": 54, "magnetic_order": "none"}, "notes_on_the_results": {"notes": ["Every transition is moved up by 0.75 eV, which makes the least direct gap 2.85 eV, as in HSE06. The band gap in HSE06 is 2.80 eV, and without phonons nothing is absorbed between the two.", "The transition across r²SCAN's least direct gap, at the zone-boundary point k = (0, 1, 0), is forbidden or nearly so: its Kane energy 2|p|²/m is under 0.01 eV. The first transition at that point whose mean Kane energy is 1 eV or more lies 2.28 eV higher.", "Direct absorption that is under 1 per μm, but can still matter in a thick piece, begins at the least direct gap of 2.85 eV.", "Some polarisation reaches 1 per μm at 3.30 eV, and at 4.05 eV all of them do, a spread of 0.76 eV. By axis, it is first reached at 3.30 eV along a, 4.05 eV along b and 3.88 eV along c.", "Up to 10 eV, the mean ε₂, smoothed, has a peak of 8.4 at 7.9 eV.", "Sunlight (AM1.5G) offers 3.1 mA/cm² above the band gap of 2.80 eV, of which a film 500 nm thick on a mirror, with no reflection at its front, absorbs 0.5. With only the radiative loss of a perfect absorber with that gap, a film's efficiency would be 1.1%."]}, "run_times": {"this_property": ["HSE06 single point with band energies (14 atoms, 36 k-points, bands at 2 k-points): 21 s on 16 vCPUs (AMD EPYC).", "r²SCAN single point with independent-particle optics, 2 runs (14 atoms, 48 k-points): 14 s (1 k-point for the optics, 34 empty bands) and 3.0 min (70 empty bands) on 4 vCPUs (AMD EPYC).", "Together these used 19 vCPU-minutes."]}}